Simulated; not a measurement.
{"subject": "Diffusion of one Na adatom on W(110)", "series": ["Adatoms on W(110), in which the adatom changes", "Na adatoms on metals' bcc (110) faces, in which the substrate's metal changes"], "substrate": "The cell has W₆₄ and one adatom, in 10.95 × 10.95 Å at 109°, and is 22.2 Å high. It was cut from the bcc crystal (a = 3.162 Å in r²SCAN+rVV10), with close-packed rows along x, and its lowest 32 atoms are held. The clean slab was relaxed in each semilocal method, also from one random shake, which found nothing lower by over 0.02 eV. No other reconstruction was tried, whatever the real face does.", "method": {"r²SCAN+rVV10": "Plane-wave PAW in the DFT code, with a cutoff of 450 eV (the middle of a smooth one), 3 × 3 k-points centred on Γ, Gaussian smearing of 0.15 eV extrapolated to zero, and a dipole correction. Sites and saddles were run without spin, unless a test of each found a lower magnetic state. Each site and saddle is converged to 0.03 eV/Å on DFT's own forces, and each saddle's DFT curvature along its path is negative or nearly zero, unless a doubt says otherwise. Forces had an SCF tolerance of 1e-6 eV an atom, which is looser than the default. Each energy had the default, and the program's search for lower electronic states.", "PBEsol": "Converged in the same way at its own lattice constant (-0.2%), with a cutoff of 420 eV. Its points began at r²SCAN+rVV10's, and it had no search of its own for other sites or paths.", "RPBE": "Converged in the same way at its own lattice constant (+1.1%), with a cutoff of 420 eV. Its points began at r²SCAN+rVV10's, and it had no search of its own for other sites or paths.", "search": "The learned potential PET-MAD-S v1.6.0, corrected to this case's 12 r²SCAN+rVV10 points, proposed the structures. From 6 unlike places it found 1 site and traced 2 paths between sites, and 2 exchanges with one surface atom, of which DFT followed the lowest if it came within about 0.6 eV of the hops. Every energy here is DFT's, but which sites a saddle joins, and the stability of each point in other directions, rest on that corrected potential. An exchange that DFT didn't follow can still end far below the adatom's lowest site.", "left_out": "The energies have no zero-point or thermal part, and no spin–orbit coupling. The cell is neutral, and the surface has no defects but those named."}, "known_errors": ["Against 87 measured barriers on flat faces, mostly of metals, r²SCAN+rVV10's median error is 26% (0.08 eV), more often too high than too low, which misses our mark of 20%. Between cases that share an adatom or a substrate and differ by over 0.1 eV, it has the right order in 169 of 186 pairs, with a mean error of 47% of the mean difference. The measurements have errors too, and those of different laboratories sometimes differ severalfold. On the 67 that all three have, the median errors are 25% in r²SCAN+rVV10, 26% in PBEsol and 19% in RPBE.", "Against 26 measured adsorption energies of metal atoms, nearly all on metals, r²SCAN+rVV10's median error is 26% (0.53 eV; always guessing the measured median gives 15%), and it binds too strongly in 21. That misses our mark of 10%.", "A harder search from other starts, begun on another potential, was made for 24 random cases of this sort. It changed none of 31 barriers by over 0.03 eV, and 2 more had a value in only one of the searches. Rearranged structures are only met by chance, and it met one over 0.1 eV below the usual search's lowest in 1 of those cases. In one its lowest site was 1.6 eV (20%) higher.", "In 15 random cases on flat metals, two more layers with a finer k-mesh and more vacuum changed barriers by a mean of 0.01 eV (2% of their mean size) and at most 0.03 eV, and adsorption energies by a mean of 0.04 eV (1% or less of their mean size) and at most 0.14 eV. In 1 case the larger cell gave no barrier. In one more the two cells' lowest sites were unlike structures, 2.8 eV apart.", "In 11 random cases on flat metals, a wider cell changed barriers by a mean of 0.01 eV (3% of their mean size) and at most 0.07 eV, and adsorption energies by a mean of 0.04 eV (1% of their mean size) and at most 0.11 eV. In one more the two cells' lowest sites were unlike structures, 1.1 eV apart."], "meanings": "An adsorption energy is from the clean slab and the free atom, and is negative where the atom binds. A barrier for hopping is the highest saddle on the lowest route that was found from the adatom's lowest site to a copy of it, less that site's energy. A structure counts as rearranged, and not as a site, if an atom of the slab has left its place, or if the adatom lies over 2 Å below where it would touch the slab from above (by covalent radii).", "energies_eV": {"barrier for hopping, in the easiest direction": {"r²SCAN+rVV10": 0.043, "PBEsol": 0.049, "RPBE": 0.047}, "adsorption energy": {"r²SCAN+rVV10": -2.402, "PBEsol": -2.294, "RPBE": -1.98}}, "agreement_between_methods": ["The barrier for hopping spans 0.006 eV among these 3 methods, or 13% of their mean size.", "The adsorption energy spans 0.422 eV among these 3 methods, or 19% of their mean size.", "They agree on the sign of each energy that more than one of them gives."], "rates_per_second": {"about": "At 25, 100, 250 and 400 °C, for crossing one copy of that saddle from the site that its barrier counts from, by transition-state theory with no tunnelling or recrossing. Every method takes r²SCAN+rVV10's prefactors, which treat the adatom alone, on a held slab, as a quantum harmonic oscillator. The prefactors haven't been checked against measurements, and an error of 0.1 eV in a barrier changes a rate 49-fold at 25 °C and 5.6-fold at 400 °C.", "hopping, in the easiest direction": {"prefactor": "1.1e12, 1.1e12, 1.1e12, 1.1e12 (from vibrations of 1.0, 1.7 and 5.0 THz at the site, and 1.4 and 5.2 THz across the saddle)", "note": "The barrier is under 3 kT from 25 °C in r²SCAN+rVV10, PBEsol and RPBE. The motion is then no longer by separate hops, and the rate is only a scale.", "r²SCAN+rVV10": "2.1e11, 3.0e11, 4.3e11, 5.4e11", "PBEsol": "1.7e11, 2.5e11, 3.8e11, 4.8e11", "RPBE": "1.8e11, 2.6e11, 4.0e11, 5.0e11", "fastest_over_slowest": "1.3, 1.2, 1.1, 1.1"}}, "routes_in_r²SCAN+rVV10": {"barrier for hopping, in the easiest direction": "Routes of this height span the whole plane. On the corrected potential one of them has 1 move, of 2.7 Å, and advances by (-2.7, 0.0) Å."}, "sites_and_saddles_in_r²SCAN+rVV10": {"lowest site": {"place": "a long bridge (the lattice's own site)", "nearest_neighbours_A": "2 W at 3.20, 2 W at 3.55", "height_over_the_clean_slab's_outermost_atom_A": 2.78, "most_displaced_atom_of_the_slab": "W, by 0.01 Å", "adatom's_Bader_charge_e": 0.83, "adatom's_Hirshfeld_moment_muB": 0.0, "change_in_the_work_function_eV": -1.23, "atoms_around_the_adatom_A": "Na 0.00 0.00 0.00; W -0.91 -1.29 -2.78; W 0.91 1.29 -2.78; W 1.82 -1.29 -2.76; W -1.82 1.29 -2.76; W 0.01 -3.86 -2.77; W -3.65 -1.28 -2.77; W 3.65 1.28 -2.77; W -0.01 3.87 -2.77"}, "saddle of the hop": {"energy_over_the_lowest_site_eV": 0.043, "place": "a short bridge", "nearest_neighbours_A": "1 W at 3.15, 1 W at 3.16", "height_over_the_clean_slab's_outermost_atom_A": 2.82, "most_displaced_atom_of_the_slab": "W, by 0.02 Å", "adatom's_Bader_charge_e": 0.83, "adatom's_Hirshfeld_moment_muB": 0.0, "change_in_the_work_function_eV": -1.28, "adatom's_rough_share_of_the_motion_along_the_path": 1.0, "atoms_around_the_adatom_A": "Na 0.00 0.00 0.00; W -0.46 1.29 -2.84; W 0.46 -1.30 -2.84; W 2.27 1.27 -2.81; W -2.27 -1.29 -2.81; W -3.19 1.29 -2.81; W 3.19 -1.30 -2.81"}}, "clean_surface": {"work_function_eV": {"r²SCAN+rVV10": 4.98, "PBEsol": 4.91, "RPBE": 4.67}, "top_layer's_d_band_centre_from_the_Fermi_level_eV": {"r²SCAN+rVV10": {"W": 0.0}}}, "free_atom": {"moment_muB": {"r²SCAN+rVV10": 1.0, "PBEsol": 1.0, "RPBE": 1.0}}, "run_times": ["r²SCAN+rVV10 relaxation of a bulk metal in the DFT code (1 atoms): 9 s on 8 vCPUs (AMD EPYC).", "r²SCAN+rVV10 relaxation of a clean slab (64 atoms): 432 s on 16 vCPUs (AMD EPYC).", "search for sites and paths on the learned potential PET-MAD-S v1.6.0 (65 atoms): 96 s on 8 vCPUs (Intel Xeon).", "r²SCAN+rVV10 single points that steer the search in the DFT code, 2 runs (65 atoms): 15 s each on one H100.", "search for sites and paths on the learned potential PET-MAD-S v1.6.0, corrected to the DFT points so far, 2 runs (65 atoms): 118 to 220 s each on 8 vCPUs (Intel Xeon).", "r²SCAN+rVV10 points that settle a minimum, and its search for lower states, in the DFT code (65 atoms): 49 s on one H100.", "r²SCAN+rVV10 points that settle a saddle, and its search for lower states, in the DFT code (65 atoms): 50 s on one H100.", "r²SCAN+rVV10 single point of a clean slab, with the search for lower states, in the DFT code (64 atoms): 322 s on 16 vCPUs (AMD EPYC).", "r²SCAN+rVV10 states of a free atom in the DFT code (1 atoms): 26 s on 8 vCPUs (AMD EPYC).", "r²SCAN+rVV10 single points for the adatom's vibrations in the DFT code, 2 runs (65 atoms): 21 to 31 s each on one H100.", "PBEsol relaxation of a bulk metal in the DFT code (1 atoms): 8 s on 8 vCPUs (AMD EPYC).", "PBEsol relaxation of a clean slab, 2 runs (64 atoms): 22 to 196 s each on 16 vCPUs (AMD EPYC).", "PBEsol single point of a clean slab, with the search for lower states, in the DFT code (64 atoms): 198 s on 16 vCPUs (AMD EPYC).", "PBEsol states of a free atom in the DFT code (1 atoms): 9 s on 8 vCPUs (AMD EPYC).", "PBEsol points that settle a minimum, and its search for lower states, in the DFT code (65 atoms): 31 s on one H100.", "PBEsol points that settle a saddle, and its search for lower states, in the DFT code (65 atoms): 48 s on one H100.", "RPBE relaxation of a bulk metal in the DFT code (1 atoms): 7 s on 8 vCPUs (AMD EPYC).", "RPBE relaxation of a clean slab, 2 runs (64 atoms): 18 to 209 s each on 16 vCPUs (AMD EPYC).", "RPBE single point of a clean slab, with the search for lower states, in the DFT code (64 atoms): 231 s on 16 vCPUs (AMD EPYC).", "RPBE states of a free atom in the DFT code (1 atoms): 10 s on 8 vCPUs (AMD EPYC).", "RPBE points that settle a minimum, and its search for lower states, in the DFT code (65 atoms): 35 s on one H100.", "RPBE points that settle a saddle, and its search for lower states, in the DFT code (65 atoms): 37 s on one H100."]}